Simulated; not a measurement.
{"material": "amorphous Si₂N₂O", "defect": "P in place of Si", "method": "These results are calculated by density functional theory, in the hybrid HSE06 unless a key names another functional. The film is modelled by 6 periodic cells, with no surface, which were chosen from 32 for a low energy, a wide gap and few dangling bonds. First the learned potential PET-MAD-S 1.6 quenched 1 from the melt at about 60 K/ps, with springs to keep hot anions from pairing; learned NEP potentials quenched 5 from the melt at about 4 K/ps and a chosen density, with springs against gas molecules, and the learned PET-MAD-S 1.6 annealed those. r²SCAN then aged each by keeping whichever of over 100 local disturbances lowered it, and r²SCAN+rVV10 relaxed it to zero stress. Plain r²SCAN then relaxed its atoms once more. Each site is a random Si atom of a cell. The film only relaxes about the defect, and isn't melted or annealed with it, so an impurity that was there during growth may be bonded otherwise. Our plane-wave PAW DFT code relaxed each charge at fixed volume and spin, first in r²SCAN (500 eV) from distorted starts and from the neighbouring charges' structures, and then in HSE06 (450 eV) from the best of those, at the k-point (¼, ¼, ¼), with Γ too for the band edges. Spin–orbit coupling and zero-point motion are left out. Charged cells have Kumagai and Oba's correction, and vertical levels that of Gake et al., both in our own code, with the film's dielectric constants from perturbation theory in r²SCAN, at Γ in one to three of its cells.", "known_error": "In our tests, mostly on vacancies, H and main-group guests in oxides and nitrides, a site's thermodynamic level in HSE06 moved by 0.05 eV in VASP at the same structures (root mean square), by 0.2 in a cell four times as large, and by 0.2 with 60% more starts, which moved a mean of six sites by 0.1. Most hardly moved, and a few by 1 eV or more. Those starts moved HSE06's vertical levels by 0.4 eV, and formation energies in both HSE06 and r²SCAN by 0.2, apart from two sites in Si₃N₄. Where we compared them, HSE06's gaps of such cells lay from about 1.5 eV under measured ones (SiO₂ and AlN) to about 1 over (Nb₂O₅), so whether a level near an edge is in a real film's gap isn't settled.", "check_against_measurements": "We found no measured level of an identified defect in an amorphous nitride. In HSE06, eleven vertical levels in amorphous oxides were 0.9 eV from measured absorption, photoemission and detrapping energies (root mean square), which misses our bar of 0.6, though an absorption also has the attraction that these leave out. The error in a change was 1.2 eV, against 2.1 for predicting none. HSE06's thermodynamic levels in two silicate glasses failed against redox potentials in melts: under 80% of pairs were in order, and changes were worse than predicting none. A melt compensates each charge and these cells don't, and the errors follow the defect's charge, by about 1 eV for each unit.", "definitions": "A level is the Fermi level at which two relaxed charges are equal in energy, whatever barrier lies between them. A vertical level keeps the atoms of its first charge, and has no attraction between electron and hole. Each method's edges are its own highest filled and lowest empty levels of the same cell with nothing added. They can be tail states, and they and the film's own traps can lie on the miscoordinated atoms that a fast quench leaves. U is the level at which a charge gains an electron less that at which it loses one. It is given only at sites where every carrier is on or beside the defect, and the spin on the P changes in both steps with no bond between anions made or broken, so its mean needn't be the difference of the mean levels. A carrier counts as spread if under about half of it lies in a sphere of 15 atoms' volume. So small a cell can't hold a shallow, hydrogen-like state. A state with no unpaired electron is spin-restricted. Each method has its own state of each charge, which is the lowest that it found, except that one with a spread carrier has to be 0.7 eV lower to count, and one with a carrier trapped elsewhere 0.5 eV. Charges that weren't tried can be lower, as the film itself can trap further carriers. A bond is any contact within 0.45 Å of the covalent radii's sum that no third atom bridges at over 80°. Formation energies have the Fermi level at the method's own valence edge, and exchange atoms with black P and Si. They leave out what the glass itself gained, where undoing the defect shows a gain. If the P held all the change, its formal valence would be the charge plus 4. An atom's spin or share is that in its Voronoi cell.", "charges_tried": ["+1", "0", "−1"], "site": "3 of 6", "place_angstrom": [5.19, 6.1, 0.76], "bonds_of_the_Si_that_was_there_in_r2scan": "N at 1.75, N at 1.76, N at 1.76, N at 1.79 Å", "the_host_cells_atoms_by_number_of_bonds_in_r2scan": {"N": {"2": 1, "3": 42, "4": 1}, "O": {"2": 22}, "Si": {"4": 44}}, "structure_before_relaxing_made_from_the_r2scan_host": {"lattice_angstrom": [[10.882, 0.043, 0.028], [0.043, 10.531, -0.112], [0.028, -0.112, 10.928]], "positions_angstrom": {"N1": [3.54, 1.75, 7.59], "N2": [4.37, 1.35, 4.31], "N3": [6.91, 5.54, 5.62], "N4": [8.77, 7.48, 9.7], "N5": [7.25, 0.51, 3.97], "N6": [9.35, 7.92, 1.51], "N7": [2.83, 6.59, 3.69], "N8": [6.58, 8.0, 3.61], "N9": [4.87, 3.47, 5.88], "N10": [1.33, 0.74, 10.61], "N11": [2.66, 8.43, 6.0], "N12": [3.5, 10.51, 1.54], "N13": [9.22, 5.3, 0.28], "N14": [0.47, 10.29, 5.78], "N15": [8.69, 10.05, 10.65], "N16": [6.85, 6.48, 1.31], "N17": [10.92, 7.11, 3.71], "N18": [3.89, 5.09, 1.37], "N19": [2.04, 6.16, 10.32], "N20": [1.95, 9.88, 8.11], "N21": [6.34, 1.31, 6.62], "N22": [5.47, 5.63, 9.98], "N23": [1.88, 7.98, 1.6], "N24": [10.77, 5.55, 8.6], "N25": [2.93, 4.0, 3.85], "N26": [4.69, 7.68, 1.34], "N27": [8.09, 1.67, 8.77], "N28": [4.8, 7.43, 5.56], "N29": [6.72, 2.89, 4.08], "N30": [7.58, 9.65, 8.17], "N31": [2.05, 2.85, 5.73], "N32": [10.25, -0.04, 8.55], "N33": [5.35, 5.42, 3.75], "N34": [8.02, 5.11, 8.52], "N35": [9.54, 5.86, 6.01], "N36": [0.86, 2.49, 1.92], "N37": [0.3, 8.65, 10.29], "N38": [3.69, 9.12, 3.49], "N39": [1.55, 3.73, 10.6], "N40": [7.3, 3.44, 10.73], "N41": [10.88, 4.27, 4.09], "N42": [4.73, 9.72, 7.41], "N43": [5.84, 3.13, 8.7], "N44": [8.96, 3.05, 2.29], "O45": [6.29, 0.71, 10.39], "O46": [0.34, 7.77, 7.07], "O47": [1.95, 0.72, 3.89], "O48": [6.03, 8.27, 9.91], "O49": [2.86, 8.91, 10.51], "O50": [10.34, 1.63, 4.09], "O51": [3.95, 7.26, 8.25], "O52": [1.28, 5.48, 6.0], "O53": [9.19, 1.22, 6.46], "O54": [0.64, 2.01, 7.7], "O55": [7.22, 1.41, 1.57], "O56": [8.78, 5.78, 3.1], "O57": [8.95, 8.87, 4.18], "O58": [8.04, 3.49, 6.53], "O59": [10.03, 2.57, 10.71], "O60": [1.28, 5.42, 1.89], "O61": [6.84, 9.31, 5.75], "O62": [6.55, 7.17, 7.9], "O63": [6.74, 9.43, 1.44], "O64": [3.84, 0.51, 9.84], "O65": [0.08, 9.72, 2.98], "O66": [2.2, 4.15, 8.12], "Si67": [9.97, 5.73, 4.25], "Si68": [1.35, 4.88, 9.32], "Si69": [1.69, 7.78, 10.83], "Si70": [1.44, 6.79, 2.74], "Si71": [4.1, 8.18, 6.9], "Si72": [7.39, 8.16, 8.93], "Si73": [6.05, 1.45, 4.75], "Si74": [6.26, 7.97, 1.94], "Si75": [8.14, 5.13, 6.73], "Si76": [8.88, 3.58, 0.58], "Si77": [2.27, 5.05, 0.65], "Si78": [10.57, 2.9, 3.01], "Si79": [2.83, 0.15, 0.1], "Si80": [2.08, 2.7, 7.38], "Si81": [3.43, 8.73, 1.81], "Si82": [6.05, 4.27, 4.82], "Si83": [6.04, 6.73, 4.68], "Si84": [7.97, 2.02, 7.12], "Si85": [0.76, 10.09, 9.39], "Si86": [3.78, 5.25, 3.12], "Si87": [1.28, 9.05, 6.69], "Si88": [0.08, 6.16, 6.92], "Si89": [3.43, 7.88, 4.6], "Si90": [3.47, 0.17, 8.29], "Si91": [5.33, 7.04, 9.05], "Si92": [7.73, 2.02, 2.98], "Si93": [10.62, 0.82, 7.11], "Si94": [6.78, 2.12, 9.77], "Si95": [1.5, 4.24, 4.89], "Si96": [6.36, 10.09, 7.05], "Si97": [6.67, 4.49, 9.46], "Si98": [7.17, 0.12, 0.64], "Si99": [3.39, 0.25, 3.37], "Si100": [0.43, 0.3, 4.22], "Si101": [3.54, 2.79, 4.89], "Si102": [10.03, 8.44, 3.06], "Si103": [8.55, 6.32, 1.54], "Si104": [0.7, 2.42, 0.31], "Si105": [5.05, 2.54, 7.3], "Si106": [9.27, 5.8, 9.52], "Si107": [8.68, 0.1, 9.11], "Si108": [9.56, 8.53, 10.86], "Si109": [7.42, 9.37, 4.25], "P110": [5.19, 6.1, 0.76]}}, "gap_in_hse06_ev": 4.23, "gap_in_r2scan_ev": 3.28, "levels": [{"charges": "+1/0", "above_valence_edge_in_hse06_ev": 2.12, "below_conduction_edge_in_hse06_ev": 2.11, "above_valence_edge_in_r2scan_ev": 1.39}, {"charges": "0/−1", "above_valence_edge_in_hse06_ev": 2.22, "below_conduction_edge_in_hse06_ev": 2.02, "above_valence_edge_in_r2scan_ev": 1.64}], "vertical_levels": [{"from_charge": "+1", "to_charge": "0", "above_valence_edge_in_hse06_ev": 4.12, "below_conduction_edge_in_hse06_ev": 0.11}, {"from_charge": "0", "to_charge": "+1", "above_valence_edge_in_hse06_ev": 0.18, "below_conduction_edge_in_hse06_ev": 4.06}, {"from_charge": "0", "to_charge": "−1", "above_valence_edge_in_hse06_ev": 3.78, "below_conduction_edge_in_hse06_ev": 0.46}, {"from_charge": "−1", "to_charge": "0", "above_valence_edge_in_hse06_ev": 0.87, "below_conduction_edge_in_hse06_ev": 3.37}], "u_by_charge_in_hse06_ev": {"0": 0.09}, "states_in_hse06": [{"charge": "+1", "unpaired_electrons": 0, "lowest_of_the_charges_tried_at_fermi_levels": "below 2.12 eV", "formation_energy_in_r2scan_ev": 2.18, "correction_included_in_hse06_ev": 0.28, "bonds_of_the_added_P": "N at 1.66, N at 1.67, N at 1.68, N at 1.69 Å", "unpaired_electrons_tried_in_either_method": [0], "starts": {"HSE06": 1, "r²SCAN": 7}, "largest_force_ev_per_angstrom": 0.02}, {"charge": "0", "unpaired_electrons": 1, "carriers": "on or beside the defect", "lowest_of_the_charges_tried_at_fermi_levels": "above 2.12 eV and below 2.22 eV", "formation_energy_in_r2scan_ev": 3.58, "bonds_of_the_added_P": "N at 1.73, N at 1.74, N at 1.77, N at 1.93 Å", "atoms_with_most_spin": [{"atom": "P110", "spin": 0.49}, {"atom": "N16", "spin": 0.19, "from_the_added_atom_angstrom": 1.9, "bonds": "Si at 1.67, Si at 1.69, P at 1.93 Å"}, {"atom": "N18", "spin": 0.14, "from_the_added_atom_angstrom": 1.8, "bonds": "Si at 1.74, Si at 1.76, P at 1.77 Å"}], "unpaired_electrons_tried_in_either_method": [1], "starts": {"HSE06": 1, "r²SCAN": 11}, "largest_force_ev_per_angstrom": 0.034, "relaxed_positions_of_atoms_that_moved_over_0.15_angstrom": {"N16": [7.01, 6.64, 1.2], "N18": [3.74, 5.13, 1.36], "N26": [4.75, 7.53, 1.37], "P110": [5.23, 5.95, 0.87]}}, {"charge": "−1", "unpaired_electrons": 0, "carriers": "on or beside the defect", "lowest_of_the_charges_tried_at_fermi_levels": "above 2.22 eV", "formation_energy_in_r2scan_ev": 5.21, "correction_included_in_hse06_ev": 0.27, "bonds_of_the_added_P": "N at 1.76, N at 1.81, N at 1.82 Å", "unpaired_electrons_tried_in_either_method": [0, 2], "starts": {"HSE06": 1, "r²SCAN": 17}, "largest_force_ev_per_angstrom": 0.012, "relaxed_positions_of_atoms_that_moved_over_0.15_angstrom": {"N6": [9.65, 7.95, 1.48], "N16": [7.24, 6.82, 1.06], "N18": [3.58, 5.09, 1.38], "N26": [4.75, 7.47, 1.37], "O60": [1.02, 5.49, 1.89], "O63": [6.59, 9.52, 1.47], "Si77": [2.02, 5.06, 0.68], "Si103": [8.74, 6.4, 1.5], "P110": [5.14, 5.75, 0.91]}}]}